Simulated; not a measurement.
{"series": "added N, on bare Au(100)", "what_changes": "the coverage", "about": "These values are gathered from the members' own records, and the series may have further members that aren't given here. A pair of members is compared in the methods that have both. The methods disagree on it if two put it in opposite orders, each by more than any stated margin, and it's otherwise too close to tell if one is within that margin. Signs are counted likewise. A percentage is null where the mean size is within the margin. Agreement between methods doesn't show that they're right.", "quantities": [{"quantity": "the mean energy of 1/2 N₂(g) → N(surface), in eV", "methods_and_checks": ["r²SCAN+rVV10, on the lowest structures that a search on learned potentials and DFT's relaxations found. A mean or a change counts from the starting surface. RPBE and rev-vdW-DF2 are single points on the r²SCAN+rVV10 structures and lattice, and of those only rev-vdW-DF2 has dispersion. The cell keeps the untreated lattice, so a modified layer can be strained. Energies have no zero-point, thermal or spin–orbit terms, and none is a barrier. Against measurements, r²SCAN+rVV10 overbound atoms on metals by a mean 12% of their bonds (28% for halogens), where RPBE erred by 5%, and its shifts of levels were off by 38%. Both missed our marks."], "members": [{"member": "0.7 per nm², or 1/16 for each (1×1) cell of the unreconstructed face", "note": "The added atoms lie on the surface, and break none of its back bonds.", "r²SCAN+rVV10": 2.77, "RPBE": 3.11, "rev-vdW-DF2": 2.72}, {"member": "3.0 per nm², or 1/4 for each (1×1) cell of the unreconstructed face", "note": "Back bonds broken in the cell: 8. Added atoms that lie beneath a neighbour: 0. Its own record lists a doubt.", "r²SCAN+rVV10": 2.15, "RPBE": 2.52, "rev-vdW-DF2": 2.13}, {"member": "5.9 per nm², or 1/2 for each (1×1) cell of the unreconstructed face", "note": "Back bonds broken in the cell: 8. Added atoms that lie beneath a neighbour: 0. A structure with no broken back bond, and no added atom beneath a neighbour, is within 0.01 eV for each added atom, which is too near to rank.", "r²SCAN+rVV10": 2.24, "RPBE": 2.68, "rev-vdW-DF2": 2.25}, {"member": "8.9 per nm², or 3/4 for each (1×1) cell of the unreconstructed face", "note": "Back bonds broken in the cell: 37. Added atoms that lie beneath a neighbour: 4. Atoms other than H, N, O, S and halogens that lie over 1.2 Å from the starting places that they best match: 14 Au (up to 1.7 Å). With so many moved, another matching of the atoms could give far fewer broken and new bonds. New bonds among the surface's own atoms: 12 Au–Au.", "r²SCAN+rVV10": 2.22, "RPBE": 2.63, "rev-vdW-DF2": 2.22}, {"member": "11.9 per nm², or 1 for each (1×1) cell of the unreconstructed face", "note": "Back bonds broken in the cell: 68. Added atoms that lie beneath a neighbour: 8. Atoms other than H, N, O, S and halogens that lie over 1.2 Å from the starting places that they best match: 16 Au (up to 2.9 Å; 8 lifted by over 1.5 Å, and at most 2.3). With so many moved, another matching of the atoms could give far fewer broken and new bonds. New bonds among the surface's own atoms: 4 Au–Au.", "r²SCAN+rVV10": 2.19, "RPBE": 2.56, "rev-vdW-DF2": 2.19}, {"member": "17.8 per nm², or 3/2 for each (1×1) cell of the unreconstructed face", "note": "Back bonds broken in the cell: 100. Added atoms that lie beneath a neighbour: 16. Atoms other than H, N, O, S and halogens that lie over 1.2 Å from the starting places that they best match: 24 Au (up to 3.2 Å; 16 lifted by over 1.5 Å, and at most 3.2). With so many moved, another matching of the atoms could give far fewer broken and new bonds. New bonds among the surface's own atoms: 8 Au–Au. Its own record lists a doubt.", "r²SCAN+rVV10": 2.18, "RPBE": 2.51, "rev-vdW-DF2": 2.17}], "agreement": {"margin": 0.03, "all methods": {"on_each_member's_sign": {"agree": 6, "disagree": 0}, "on_each_pair's_order": {"agree": 11, "disagree": 0, "too_close_to_tell": 4}}, "RPBE against r²SCAN+rVV10": {"on_each_member's_sign": {"agree": 6, "disagree": 0}, "on_each_pair's_order": {"agree": 11, "disagree": 0, "too_close_to_tell": 4}, "mean_difference": 0.377, "mean_absolute_difference_as_percent_of_the_mean_size": 16.4, "mean_absolute_difference_in_changes_between_members_as_percent_of_their_mean_size": 23.0}, "rev-vdW-DF2 against r²SCAN+rVV10": {"on_each_member's_sign": {"agree": 6, "disagree": 0}, "on_each_pair's_order": {"agree": 11, "disagree": 0, "too_close_to_tell": 4}, "mean_difference": -0.0117, "mean_absolute_difference_as_percent_of_the_mean_size": 0.7, "mean_absolute_difference_in_changes_between_members_as_percent_of_their_mean_size": 11.2}}}, {"quantity": "the change of the work function, in eV", "methods_and_checks": [{"for": ["0.7 per nm², or 1/16 for each (1×1) cell of the unreconstructed face"], "about": "r²SCAN+rVV10, on the lowest structures that a search on learned potentials and DFT's relaxations found. A mean or a change counts from the starting surface. RPBE and rev-vdW-DF2 are single points on the r²SCAN+rVV10 structures and lattice, and of those only rev-vdW-DF2 has dispersion. The cell keeps the untreated lattice, so a modified layer can be strained. Energies have no zero-point, thermal or spin–orbit terms, and none is a barrier. Against measurements, r²SCAN+rVV10 overbound atoms on metals by a mean 12% of their bonds (28% for halogens), where RPBE erred by 5%, and its shifts of levels were off by 38%. Both missed our marks."}, {"for": ["3.0 per nm², or 1/4 for each (1×1) cell of the unreconstructed face", "5.9 per nm², or 1/2 for each (1×1) cell of the unreconstructed face", "8.9 per nm², or 3/4 for each (1×1) cell of the unreconstructed face", "11.9 per nm², or 1 for each (1×1) cell of the unreconstructed face", "17.8 per nm², or 3/2 for each (1×1) cell of the unreconstructed face"], "about": "r²SCAN+rVV10, on the lowest structures that a search on learned potentials and DFT's relaxations found. A mean or a change counts from the starting surface. RPBE and rev-vdW-DF2 are single points on the r²SCAN+rVV10 structures and lattice, and of those only rev-vdW-DF2 has dispersion. The cell keeps the untreated lattice, so a modified layer can be strained. Energies have no zero-point, thermal or spin–orbit terms, and none is a barrier. Against measurements, r²SCAN+rVV10 overbound atoms on metals by a mean 12% of their bonds (28% for halogens), where RPBE erred by 5%, and its shifts of levels were off by 38%. Both missed our marks. A rebuilt layer's shift of levels depends on the structure that its search ended in, which all the methods share. In 76 such layers a second search moved it by a mean 22% (0.24 eV) in r²SCAN+rVV10, and by up to 2 eV, with a change of sign. It moved 78 plain overlayers' shifts by a mean 4%, and seven of those by 0.05 to 0.5 eV."}], "members": [{"member": "0.7 per nm², or 1/16 for each (1×1) cell of the unreconstructed face", "r²SCAN+rVV10": 0.15, "RPBE": 0.14, "rev-vdW-DF2": 0.13}, {"member": "3.0 per nm², or 1/4 for each (1×1) cell of the unreconstructed face", "note": "Its own record lists a doubt.", "r²SCAN+rVV10": 0.26, "RPBE": 0.24, "rev-vdW-DF2": 0.22}, {"member": "5.9 per nm², or 1/2 for each (1×1) cell of the unreconstructed face", "r²SCAN+rVV10": 0.2, "RPBE": 0.13, "rev-vdW-DF2": 0.12}, {"member": "8.9 per nm², or 3/4 for each (1×1) cell of the unreconstructed face", "r²SCAN+rVV10": 0.57, "RPBE": 0.53, "rev-vdW-DF2": 0.5}, {"member": "11.9 per nm², or 1 for each (1×1) cell of the unreconstructed face", "r²SCAN+rVV10": 0.28, "RPBE": 0.45, "rev-vdW-DF2": 0.43}, {"member": "17.8 per nm², or 3/2 for each (1×1) cell of the unreconstructed face", "note": "Its own record lists a doubt.", "r²SCAN+rVV10": 0.32, "RPBE": 0.45, "rev-vdW-DF2": 0.43}], "agreement": {"margin": 0.03, "all methods": {"on_each_member's_sign": {"agree": 6, "disagree": 0}, "on_each_pair's_order": {"agree": 12, "disagree": 0, "too_close_to_tell": 3}}, "RPBE against r²SCAN+rVV10": {"on_each_member's_sign": {"agree": 6, "disagree": 0}, "on_each_pair's_order": {"agree": 12, "disagree": 0, "too_close_to_tell": 3}, "mean_difference": 0.0267, "mean_absolute_difference_as_percent_of_the_mean_size": 24.7, "mean_absolute_difference_in_changes_between_members_as_percent_of_their_mean_size": 69.4}, "rev-vdW-DF2 against r²SCAN+rVV10": {"on_each_member's_sign": {"agree": 6, "disagree": 0}, "on_each_pair's_order": {"agree": 12, "disagree": 0, "too_close_to_tell": 3}, "mean_difference": 0.00833, "mean_absolute_difference_as_percent_of_the_mean_size": 26.4, "mean_absolute_difference_in_changes_between_members_as_percent_of_their_mean_size": 69.0}}}, {"quantity": "the energy to take off Au(g), in eV", "methods_and_checks": ["r²SCAN+rVV10. Each value is one local removal from the lowest structure that a search found, with ligands from within 5 Å. What stays behind was only relaxed, so a value is an upper bound, and can jump by several eV between members with the atom that was within reach and how well its hole heals. All the methods share those structures, so their agreement doesn't make such a jump a trend in etching. None has been checked against a measurement. RPBE and rev-vdW-DF2 are single points on the r²SCAN+rVV10 structures and lattice, and of those only rev-vdW-DF2 has dispersion. The cell keeps the untreated lattice, so a modified layer can be strained. Energies have no zero-point, thermal or spin–orbit terms, and none is a barrier."], "members": [{"member": "0.7 per nm², or 1/16 for each (1×1) cell of the unreconstructed face", "note": "Bonds cut: 8 Au–Au and 1 Au–N.", "r²SCAN+rVV10": 4.05, "RPBE": 2.6, "rev-vdW-DF2": 3.6}, {"member": "3.0 per nm², or 1/4 for each (1×1) cell of the unreconstructed face", "note": "Bonds cut: 7 Au–Au and 1 Au–N. Its own record lists a doubt.", "r²SCAN+rVV10": 4.66, "RPBE": 3.05, "rev-vdW-DF2": 4.17}, {"member": "5.9 per nm², or 1/2 for each (1×1) cell of the unreconstructed face", "note": "Bonds cut: 8 Au–Au and 2 Au–N.", "r²SCAN+rVV10": 3.53, "RPBE": 1.96, "rev-vdW-DF2": 3.02}, {"member": "8.9 per nm², or 3/4 for each (1×1) cell of the unreconstructed face", "note": "Bonds cut: 4 Au–Au and 2 Au–N.", "r²SCAN+rVV10": 0.74, "RPBE": -1.28, "rev-vdW-DF2": 0.16}, {"member": "11.9 per nm², or 1 for each (1×1) cell of the unreconstructed face", "note": "Bonds cut: 2 Au–N and 4 Au–Au.", "r²SCAN+rVV10": 5.4, "RPBE": 3.73, "rev-vdW-DF2": 4.9}, {"member": "17.8 per nm², or 3/2 for each (1×1) cell of the unreconstructed face", "note": "Bonds cut: 4 Au–Au and 4 Au–N. Its own record lists a doubt.", "r²SCAN+rVV10": 2.51, "RPBE": 0.28, "rev-vdW-DF2": 1.61}], "agreement": {"margin": 0.03, "all methods": {"on_each_member's_sign": {"agree": 5, "disagree": 1}, "on_each_pair's_order": {"agree": 15, "disagree": 0}}, "RPBE against r²SCAN+rVV10": {"on_each_member's_sign": {"agree": 5, "disagree": 1}, "on_each_pair's_order": {"agree": 15, "disagree": 0}, "mean_difference": -1.76, "mean_absolute_difference_as_percent_of_the_mean_size": 50.5, "mean_absolute_difference_in_changes_between_members_as_percent_of_their_mean_size": 17.5}, "rev-vdW-DF2 against r²SCAN+rVV10": {"on_each_member's_sign": {"agree": 6, "disagree": 0}, "on_each_pair's_order": {"agree": 15, "disagree": 0}, "mean_difference": -0.572, "mean_absolute_difference_as_percent_of_the_mean_size": 16.4, "mean_absolute_difference_in_changes_between_members_as_percent_of_their_mean_size": 8.4}}}]}